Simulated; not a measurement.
{"material": "amorphous SiO₂/largely crystalline HfO₂ with an oxide layer of 50% Ga and 50% Sc, at 3.6×10¹⁴ cations/cm²", "family": "thinner and thicker dipole layers between amorphous silica and largely crystalline hafnia", "design": {"dopant": "Sc", "codopant": "Ga", "share": 50, "cations": 4}, "added_cations_1e14_per_cm2": {"Ga": 1.81, "Sc": 1.81}, "method": "Learned potentials made this structure. NEP89 quenched the two films, and PET-MAD relaxed them, and then, with every mass set to 25 u, melted the middle of the stack at 5000 K, held it at 3200 K for 4.5 ps, cooled it to 1400 K in 9 ps and then to 100 K, and relaxed it. r²SCAN at 500 eV (PAW, Γ point, dipole correction) then relaxed it for up to 12 steps, towards 0.12 eV/Å. Atoms tagged 0 stayed where the potentials put them, and those tagged 2 moved as one body. The undoped stacks' and crystalline oxides' values were calculated beforehand in the DFT code, with the same PAW files. A threshold shift is the vacuum step of a blank, which is the same stack with a layer of HfO₂, less this stack's. The blank's layer has as many cations as this one. What HSE06 adds to the blank is taken from a blank with eight. No cell was tested for whether bonds still join the silica to the hafnia.", "check_against_measurements": "At this dose the method failed its check. With La, Al and Y, mean shifts from the blank were 0.165 V off, where predicting no shift gives 0.166, though the three came out in the measured order. From the stack with no layer, which wasn't the check's zero, they were 0.05 V off. The measured values were interpolated or scaled from other doses, and the other elements and quantities are unchecked at this one. No measured shift was compared for Ga. Measured with Sc alone, in other stacks: −0.05 V for a whole film of its oxide, with fixed charge taken out (Adachi et al., ECS Transactions 11(4), 157, 2007).", "limits": "There is no silicon channel, gate metal or fixed charge, and the layer was put at the interface by hand. The potentials have no explicit long-range electrostatics. PET-MAD's energies favour large dipoles more than r²SCAN's do, so it probably exaggerates differences between layers. The slab's free faces can set its gap. The melt's height is fixed by an assumed volume for each oxide, which the added thickness mostly repeats.", "note": "This is one small glass. Its step scatters from glass to glass by 0.6 to 1.2 V, depending on the layer, so only the mean of many is a prediction. A state's shares are as the DFT code divides it among the atoms, and another division would give other shares.", "zero_of_the_shifts": "The blank only adds HfO₂ to HfO₂, which should shift nothing, yet its vacuum step lies 0.21 ± 0.05 V from that of the stack with no layer, for an unknown cause. So the zero of these shifts is unsure by about that much, and those from the blank were mostly more negative than the measured ones. This layer's mean shift is negative from the blank and positive from the stack with no layer, so the calculation doesn't show which way it moves a threshold.", "threshold_shift_of_all_cells_V": {"mean": -0.055, "standard_error": 0.077, "cells": 127, "mean_from_the_stack_with_no_layer": 0.153}, "r2SCAN": {"vacuum_step_hafnia_less_silica_eV": -1.213, "slab_gap_eV": 4.142, "highest_filled_state_shares": {"O": 0.95, "Si": 0.0, "Hf": 0.04, "Sc": 0.0, "Ga": 0.0}, "lowest_empty_state_shares": {"O": 0.45, "Si": 0.01, "Hf": 0.29, "Sc": 0.15, "Ga": 0.11}, "threshold_shift_V": 0.921, "largest_force_left_eV_per_angstrom": 0.116, "dopants": {"Ga": {"effective_coordination_number": 3.9, "oxygen_bond_angstrom": 1.861, "share_of_its_oxygens_on_Si": 0.0, "share_of_its_oxygens_on_Hf": 1.0}, "Sc": {"effective_coordination_number": 4.31, "oxygen_bond_angstrom": 2.083, "share_of_its_oxygens_on_Si": 0.11, "share_of_its_oxygens_on_Hf": 0.89}}, "Si_O_Si_bridges": 41, "oxygens_on_one_Si": 14, "O_O_bonds": 0}, "structure_from_the_learned_potentials": {"cell_angstrom": [10.5, 10.5, 27.0], "elements": "O O O O Si O O Si O Si O Si O O O O O Si Si O O Si Si Si O Si O O O Si O O O Si Si O O O Si O Si O O Si O Si O O Si O O O O O Si O O O O O O Si O Si Si O O O Si O O Si O O Hf O O O O O Hf O Hf Hf O O O Hf Hf O Hf Hf O O Hf Hf O O O O O O O O O Hf O O Hf Hf O O O O O O O Hf O O O Hf Hf Hf O Hf Hf O O O Hf O O O Hf O O O Hf O Hf O Hf O O O Sc O O Sc O Ga Ga O", "tags": "1110101011001110101010100111111101010000011100000000000110011100111100011122121222121121222221111111221212212122121121211121112222122112211121221111111111", "positions_angstrom": [[1.449, 4.366, 10.66], [7.666, 7.948, 9.69], [9.411, 0.576, 11.656], [5.884, 2.443, 5.28], [9.719, 2.528, 17.561], [0.564, 1.267, 5.194], [9.244, 9.338, 13.646], [8.22, 1.629, 8.08], [8.625, 5.879, 9.139], [5.0, 6.452, 11.582], [4.979, 0.571, 7.045], [3.121, 4.092, 7.462], [6.99, 9.719, 14.864], [8.372, 1.939, 9.64], [9.722, 3.161, 11.481], [8.508, 2.124, 5.04], [1.138, 10.098, 13.013], [9.2, 8.319, 5.657], [2.622, 7.637, 8.187], [8.0, 7.351, 5.051], [5.682, 1.137, 9.538], [5.835, 0.018, 8.298], [10.045, 0.096, 13.063], [1.862, 1.843, 8.557], [3.276, 1.653, 5.411], [4.266, 9.051, 10.184], [7.318, 2.212, 12.155], [3.506, 4.66, 8.917], [3.505, 9.502, 13.696], [2.558, 5.333, 10.017], [8.673, 6.248, 11.772], [1.88, 6.483, 9.074], [7.012, 6.582, 7.328], [7.815, 6.443, 10.457], [3.934, 6.487, 5.949], [2.936, 8.71, 9.352], [9.583, 1.3, 7.276], [5.411, 6.386, 5.255], [4.66, 1.943, 6.229], [0.157, 7.94, 5.008], [6.974, 6.236, 5.726], [0.114, 4.537, 13.88], [3.23, 1.869, 9.406], [8.611, 1.963, 11.244], [1.915, 0.639, 7.465], [9.534, 1.0, 5.673], [1.792, 3.168, 7.594], [2.84, 7.321, 5.09], [8.152, 7.243, 8.288], [7.395, 0.229, 7.892], [2.162, 9.77, 5.204], [4.149, 7.168, 7.391], [7.429, 4.682, 5.408], [3.195, 5.057, 6.174], [1.643, 8.293, 5.587], [1.521, 2.33, 12.427], [4.806, 8.041, 11.286], [9.048, 9.944, 5.406], [7.467, 2.858, 7.321], [3.91, 10.43, 11.008], [4.338, 2.216, 11.829], [8.241, 8.703, 14.74], [4.41, 3.12, 7.318], [1.981, 0.748, 5.82], [4.384, 1.441, 10.424], [0.783, 1.952, 9.767], [5.356, 9.169, 8.978], [10.063, 0.955, 17.489], [7.337, 3.072, 5.713], [9.196, 7.953, 7.26], [1.437, 8.235, 7.184], [0.776, 2.954, 11.084], [10.435, 8.372, 18.348], [7.779, 5.494, 17.984], [2.228, 0.5, 21.564], [0.475, 6.898, 21.989], [2.468, 1.682, 14.838], [2.231, 9.746, 19.98], [0.507, 3.233, 18.327], [5.728, 9.754, 19.977], [9.227, 0.501, 21.563], [5.728, 7.226, 20.178], [0.679, 2.735, 14.569], [5.728, 0.503, 21.561], [3.552, 5.829, 11.183], [8.195, 2.944, 17.991], [5.728, 1.976, 20.171], [5.072, 9.792, 15.009], [7.479, 8.34, 20.46], [7.478, 4.458, 21.934], [5.728, 5.753, 21.566], [0.479, 3.086, 20.463], [3.979, 4.457, 21.937], [0.7, 5.945, 17.416], [9.286, 6.83, 17.64], [4.249, 2.398, 16.005], [4.865, 1.183, 14.136], [2.61, 6.527, 14.56], [9.198, 5.758, 15.837], [4.392, 8.483, 18.312], [0.478, 4.456, 21.934], [9.228, 7.222, 20.168], [1.838, 4.005, 15.899], [7.481, 6.9, 21.988], [7.495, 7.984, 18.352], [7.479, 3.09, 20.46], [2.228, 7.219, 20.174], [1.9, 8.66, 16.102], [3.977, 8.338, 20.464], [8.83, 5.774, 13.662], [7.478, 9.708, 21.936], [0.476, 9.705, 21.931], [4.594, 0.326, 16.69], [2.228, 1.969, 20.173], [3.482, 6.034, 17.303], [7.218, 0.087, 17.81], [3.976, 6.899, 21.993], [7.64, 4.143, 16.339], [9.229, 1.972, 20.173], [0.166, 7.179, 14.073], [4.714, 7.919, 15.704], [2.189, 4.518, 17.858], [3.977, 3.089, 20.462], [3.072, 0.956, 13.047], [5.244, 6.225, 13.146], [0.829, 5.736, 15.364], [2.228, 5.749, 21.566], [5.727, 4.504, 19.979], [3.977, 1.649, 21.989], [3.979, 9.707, 21.938], [1.758, 8.424, 14.198], [7.477, 1.65, 21.986], [9.226, 9.749, 19.978], [9.696, 3.125, 16.029], [9.026, 9.862, 17.864], [9.229, 4.499, 19.976], [0.478, 1.647, 21.992], [5.986, 5.456, 16.308], [4.546, 5.869, 14.936], [8.985, 8.54, 16.214], [9.228, 5.752, 21.56], [7.578, 4.29, 14.188], [0.479, 8.335, 20.46], [2.23, 4.498, 19.981], [6.251, 2.68, 15.84], [4.385, 3.887, 14.581], [6.152, 2.847, 13.613], [6.279, 5.913, 10.736], [9.957, 1.285, 14.135], [6.071, 6.435, 18.083], [7.704, 7.293, 14.23], [5.561, 10.008, 18.104], [3.272, 7.86, 16.989], [3.723, 3.148, 17.834]]}, "structure_after_r2SCAN": {"cell_angstrom": [10.5, 10.5, 27.0], "elements": "O O O O Si O O Si O Si O Si O O O O O Si Si O O Si Si Si O Si O O O Si O O O Si Si O O O Si O Si O O Si O Si O O Si O O O O O Si O O O O O O Si O Si Si O O O Si O O Si O O Hf O O O O O Hf O Hf Hf O O O Hf Hf O Hf Hf O O Hf Hf O O O O O O O O O Hf O O Hf Hf O O O O O O O Hf O O O Hf Hf Hf O Hf Hf O O O Hf O O O Hf O O O Hf O Hf O Hf O O O Sc O O Sc O Ga Ga O", "tags": "1110101011001110101010100111111101010000011100000000000110011100111100011122121222121121222221111111221212212122121121211121112222122112211121221111111111", "positions_angstrom": [[1.463, 4.379, 10.656], [7.688, 7.933, 9.696], [9.48, 0.568, 11.593], [5.884, 2.443, 5.28], [9.831, 2.514, 17.45], [0.564, 1.267, 5.194], [9.37, 9.297, 13.534], [8.22, 1.629, 8.08], [8.634, 5.866, 9.097], [5.042, 6.433, 11.538], [4.979, 0.571, 7.045], [3.121, 4.092, 7.462], [7.104, 9.714, 14.722], [8.399, 1.956, 9.625], [9.744, 3.161, 11.474], [8.508, 2.124, 5.04], [1.24, 10.114, 12.922], [9.2, 8.319, 5.657], [2.626, 7.642, 8.185], [8.0, 7.351, 5.051], [5.704, 1.15, 9.512], [5.835, 0.018, 8.298], [10.143, 0.086, 12.988], [1.862, 1.843, 8.557], [3.276, 1.653, 5.411], [4.301, 9.04, 10.172], [7.357, 2.162, 12.121], [3.513, 4.664, 8.91], [3.606, 9.492, 13.599], [2.57, 5.342, 10.008], [8.72, 6.212, 11.71], [1.885, 6.489, 9.072], [7.012, 6.582, 7.328], [7.835, 6.409, 10.423], [3.934, 6.487, 5.949], [2.962, 8.705, 9.354], [9.583, 1.3, 7.276], [5.411, 6.386, 5.255], [4.66, 1.943, 6.229], [0.157, 7.94, 5.008], [6.974, 6.236, 5.726], [0.217, 4.517, 13.791], [3.24, 1.848, 9.38], [8.655, 1.944, 11.221], [1.915, 0.639, 7.465], [9.534, 1.0, 5.673], [1.792, 3.168, 7.594], [2.84, 7.321, 5.09], [8.152, 7.243, 8.288], [7.395, 0.229, 7.892], [2.162, 9.77, 5.204], [4.149, 7.168, 7.391], [7.429, 4.682, 5.408], [3.195, 5.057, 6.174], [1.643, 8.293, 5.587], [1.564, 2.328, 12.388], [4.851, 8.028, 11.268], [9.048, 9.944, 5.406], [7.467, 2.858, 7.321], [3.956, 10.431, 10.978], [4.354, 2.24, 11.776], [8.351, 8.69, 14.627], [4.41, 3.12, 7.318], [1.981, 0.748, 5.82], [4.406, 1.452, 10.387], [0.794, 1.958, 9.764], [5.385, 9.16, 8.967], [10.202, 0.951, 17.344], [7.337, 3.072, 5.713], [9.196, 7.953, 7.26], [1.437, 8.235, 7.184], [0.797, 2.963, 11.071], [10.577, 8.347, 18.214], [7.902, 5.478, 17.888], [2.371, 0.467, 21.431], [0.619, 6.865, 21.855], [2.557, 1.658, 14.781], [2.375, 9.713, 19.846], [0.625, 3.214, 18.203], [5.872, 9.721, 19.843], [9.37, 0.468, 21.429], [5.872, 7.194, 20.044], [0.774, 2.713, 14.483], [5.871, 0.47, 21.427], [3.578, 5.836, 11.162], [8.311, 2.914, 17.903], [5.871, 1.944, 20.037], [5.191, 9.785, 14.879], [7.622, 8.307, 20.327], [7.622, 4.425, 21.8], [5.871, 5.72, 21.432], [0.623, 3.053, 20.329], [4.123, 4.424, 21.803], [0.835, 5.933, 17.308], [9.416, 6.81, 17.534], [4.342, 2.36, 15.927], [4.952, 1.18, 14.059], [2.722, 6.537, 14.471], [9.325, 5.759, 15.742], [4.547, 8.444, 18.189], [0.621, 4.423, 21.8], [9.372, 7.189, 20.034], [1.944, 3.986, 15.799], [7.624, 6.867, 21.854], [7.633, 7.973, 18.229], [7.622, 3.057, 20.326], [2.371, 7.186, 20.04], [2.032, 8.675, 15.986], [4.12, 8.305, 20.33], [8.938, 5.743, 13.587], [7.622, 9.675, 21.802], [0.62, 9.672, 21.797], [4.733, 0.292, 16.586], [2.372, 1.936, 20.039], [3.59, 6.018, 17.142], [7.371, 0.064, 17.697], [4.119, 6.866, 21.859], [7.745, 4.126, 16.257], [9.373, 1.939, 20.039], [0.285, 7.156, 13.967], [4.842, 7.918, 15.598], [2.306, 4.5, 17.746], [4.121, 3.056, 20.328], [3.149, 0.947, 12.984], [5.332, 6.176, 13.084], [0.953, 5.721, 15.257], [2.371, 5.716, 21.432], [5.871, 4.472, 19.845], [4.121, 1.616, 21.855], [4.123, 9.674, 21.804], [1.863, 8.418, 14.095], [7.62, 1.618, 21.852], [9.369, 9.716, 19.844], [9.79, 3.135, 15.932], [9.182, 9.851, 17.734], [9.372, 4.466, 19.842], [0.621, 1.614, 21.858], [6.103, 5.444, 16.217], [4.638, 5.846, 14.88], [9.091, 8.542, 16.099], [9.371, 5.719, 21.426], [7.678, 4.277, 14.117], [0.622, 8.302, 20.326], [2.374, 4.465, 19.847], [6.351, 2.674, 15.763], [4.471, 3.868, 14.528], [6.239, 2.858, 13.584], [6.297, 5.883, 10.669], [10.043, 1.254, 14.079], [6.205, 6.442, 17.974], [7.818, 7.272, 14.139], [5.714, 9.982, 17.978], [3.397, 7.86, 16.872], [3.847, 3.135, 17.747]]}, "run_times": ["melt and quench of 2 cells with the learned potential PET-MAD, 64 runs (154 atoms): 1,962 to 5,348 s each on 4 vCPUs (AMD EPYC, Intel Xeon).", "r²SCAN relaxation, 128 runs (154 atoms): 89 to 797 s each on 16 vCPUs (AMD EPYC, Intel Xeon).", "HSE06 single point, 4 runs (154 atoms): 390 to 873 s each on 16 vCPUs (AMD EPYC, Intel Xeon)."]}